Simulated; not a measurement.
{"formula": "CaHf(PO4)2", "space_group": "P-3m1", "property": "orbital make-up of the electronic states", "method": {"name": "r²SCAN, with Löwdin's projections of the states", "program": "our DFT code", "known_error": "In our tests on 61 crystals, our DFT code and VASP agreed within 0.05 eV on a centre and 1 point on a share nine times in ten, but another choice of orbitals often changes a share by 10 to 60% of itself, and typically moves a centre by 0.1 eV, or by 0.3 for an early metal's d and 0.7 for a metal's p."}, "notes": ["Our DFT code projects the states on free atoms' orbitals, made orthogonal by Löwdin's method, and our own script averages over energy, so counts and shares are approximate.", "A shell's centre is the mean energy of the middle 80% of its filled states, over all its element's atoms, and its marks are the means around their 10% and 90% points. Its count includes its share of the bonds, so a formally empty shell has one too.", "What a shell has below the lowest energy that is counted, as in the 2s bands of N, O and F, is left out, so its count can be short.", "Energies are from the valence-band top, and states are counted down to −12 eV. A shell may have gaps between its marks, so its centre is a mean and needn't be a level. Weight in a distant band can pull a mark far out, and the centre too.", "The shares of the highest filled and the lowest empty state are means over any states that are degenerate with them. Those within 0.3 eV can differ, since a flatter band nearby can outweigh that state.", "The rest of the states lies in shells that aren't named, such as most elements' outer s, or in no orbital, as between the atoms. Most metals' empty p shells aren't projected on, so their neighbours' counts and shares take in part of that weight.", "The empty d shell of Ca is projected on for the shares, and not for the counts.", "The d shell of Ca is wide enough to take in part of the neighbours' states, so its weight in the filled states can be too high.", "These states are calculated without spin–orbit coupling, which would split Hf 5d.", "The remaining notes are on the crystal's structure and ground state.", "The gap in r²SCAN is typically 20 to 30% too narrow, by our tests."], "caution": "The crystal's structure or ground state is in some doubt; see the notes after the results.", "structure": {"cell": {"a": 5.203, "c": 6.696}, "sites": [["Ca", "1a", 0, 0, 0], ["Hf", "1b", 0, 0, 0.5], ["P", "2d", "1/3", "2/3", 0.2178], ["O", "2d", "1/3", "2/3", -0.0054], ["O", "6i", 0.1735, 0.8265, 0.3024]], "relaxed_in": "r²SCAN", "starting_structure": "a calculated one from the Alexandria database"}, "values": {"filled_shells": {"Hf 5d": {"electrons_per_atom": 1.7, "centre_eV": -4.57, "lower_mark_eV": -8.0, "upper_mark_eV": -1.6}, "P 3p": {"electrons_per_atom": 1.0, "centre_eV": -5.09, "lower_mark_eV": -6.9, "upper_mark_eV": -2.2}, "O 2p": {"electrons_per_atom": 5.0, "centre_eV": -2.82, "lower_mark_eV": -6.5, "upper_mark_eV": -0.4}}, "shares_within_0.3_eV_of_the_valence_band_top_percent": {"O 2p": 95, "P 3p": 1, "Ca 3d": 1, "Hf 5d": 1, "the rest": 2}, "shares_within_0.3_eV_of_the_conduction_band_bottom_percent": {"Hf 5d": 60, "Ca 3d": 11, "P 3p": 7, "O 2p": 6, "the rest": 15}, "shares_of_the_highest_filled_state_percent": {"O 2p": 97, "P 3p": 1, "the rest": 2}, "shares_of_the_lowest_empty_state_percent": {"Hf 5d": 59, "Ca 3d": 13, "P 3p": 8, "O 2p": 4, "the rest": 17}}, "ground_state": {"method": "r²SCAN", "program": "our DFT code", "energy_above_hull_meV_per_atom": 76, "magnetic_order": "none"}, "notes_on_the_results": {"notes": ["The remaining notes are on the crystal's structure and ground state.", "The crystal lies 76 meV per atom above another structure of this formula, one built by analogy with a form of CaZrP₂O₈, in space group Pnma."]}, "run_times": {"this_property": ["Our DFT code, r²SCAN single point with density of states, 2 runs (12 atoms, 144 k-points, 1,296-point k-mesh for the density of states): 12 to 15 s each on 16 vCPUs (Intel Xeon).", "Of these, the runs added for the analysis of the shells (methods run: r²SCAN) used 3.2 vCPU-minutes.", "Of these, the runs added for the analysis of the band edges (methods run: r²SCAN) used 4.0 vCPU-minutes.", "A calculation may also rest on runs that weren't added for it."]}}